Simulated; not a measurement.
{"formula": "Rb2LiVBr6", "space_group": "C2/m", "property": "effective masses", "method": {"name": "r²SCAN+U+rVV10 without spin–orbit coupling or phonons, as the bare bands' conductivity masses, averaged over each edge's carriers at 300 K", "program": "The DFT code and BoltzTraP2 26.3.1"}, "notes": ["A carrier's mass is the harmonic mean over directions.", "The distance to the next band is the least at one k-point, among the states within 0.1 eV of the edge.", "The masses are averaged over magnetic domains.", "The moments are held in their order, which a real crystal may have lost at 300 K. Another order, even of nearly the same energy, can halve or double a heavy mass.", "Values are capped at 50 mₑ. A heavier mass is only rough, and the interpolation's noise can make it far too light.", "These masses can depend strongly on the U, and with the same U two codes differed by a quarter in one of our tests. Real carriers in such a crystal may hop as small polarons, which are left out.", "The remaining notes are on the crystal's structure and ground state.", "In our tests on five chlorides and bromides, the gap in r²SCAN with a U was up to 1.5 eV too narrow.", "r²SCAN+U+rVV10 can choose the wrong magnetic order, or give one to a crystal that really has none.", "With a U, an order of the d orbitals can distort a crystal far more than it really does."], "caution": "Some of these results are doubtful; see the notes after them.", "structure": {"cell": {"a": 12.657, "b": 7.33, "c": 6.323, "beta": 94.07}, "sites": [["Rb", "4i", 0.3307, 0, 0.2603], ["Li", "2a", 0, 0, 0], ["V", "2c", 0, 0, 0.5], ["Br", "4i", 0.1646, 0, 0.7613], ["Br", "8j", 0.0812, 0.2452, 0.2766]], "relaxed_in": "r²SCAN+U+rVV10 (U = 1 eV on V)", "starting_structure": "a calculated one, made by putting other elements into a structure from the Materials Project or the Crystallography Open Database and relaxing it with the learned potential PET-OMat"}, "values": {"electron_mass_mₑ": "over 50", "electron_masses_by_direction_mₑ": {"at 2° from a": 46, "along b": "over 50", "at 2° from the normal to the ab plane": "over 50"}, "electron_density_of_states_mass_mₑ": 14, "effective_density_of_conduction_states_at_300_K_per_cm3": 1.3e+21, "distance_to_the_next_conduction_band_of_its_spin_eV": 1.19, "hole_mass_mₑ": 11, "hole_masses_by_direction_mₑ": {"at 26° from [10−1]": 8.9, "at 11° from [101]": 11, "along b": 13}, "hole_density_of_states_mass_mₑ": 8.8, "effective_density_of_valence_states_at_300_K_per_cm3": 6.5e+20, "distance_to_the_next_valence_band_of_its_spin_eV": 0.0}, "ground_state": {"method": "r²SCAN+U+rVV10", "program": "dft", "energy_above_hull_meV_per_atom": 0, "magnetic_order": "antiferromagnetic"}, "notes_on_the_results": {"notes": ["Electrons: 46.1 mₑ at 2° from a, 61 along b and 460 at 2° from the normal to the ab plane, with a harmonic mean of 75. Their density-of-states mass, with all bands and valleys, is 13.9 mₑ. At the edge's own wavevector, the next band of its spin lies 1.21 eV higher. Among the states within 0.1 eV of the edge, that vertical distance falls to about 1.19 eV.", "HSE06 puts a band edge in another valley, so the masses may differ from these.", "The gap of these bands, 1.55 eV, is well under HSE06's, 2.77, but HSE06 can overstate the gaps of such compounds, so either may be the nearer.", "The magnetic cell is twice as large as the crystal's primitive cell. That folds the bands, so the next band can be the same one, brought from another wavevector.", "The remaining notes are on the crystal's structure and ground state.", "The crystal's relaxation began in space group P-3m1 with 10 atoms in the primitive cell, and didn't keep that symmetry."], "on_the_method": {"known_error": "We have no test on magnets or on bands as narrow as its electrons' and holes', whose masses depend strongly on the functional and the U, and whose real carriers often hop as small polarons."}}, "run_times": {"this_property": ["r²SCAN+U+rVV10 single point with band energies, 4 runs (20 atoms, 72 k-points, spin-polarised): from 61 s (bands at 62 k-points) to 2.3 min (bands at 320 k-points) on 16 vCPUs (Intel Xeon), summing to 6.8 min.", "BoltzTraP2, band interpolation and Boltzmann transport (20 atoms, 18 bands, 318 irreducible k-points): 4 s on 4 vCPUs (Intel Xeon).", "Together these used 1.8 vCPU-hours."]}}